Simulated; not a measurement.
{"formula": "Ru3Al2Ge", "space_group": "Cmmm", "property": "plasma frequency and Fermi velocity", "method": {"name": "r²SCAN", "program": "The DFT code and BoltzTraP2 26.3.1", "known_error": "In our tests on 28 metals, its plasma frequencies missed the measured ones by 13% in the median and were mostly too high, most of all in the magnets Fe and FeSn, at 1.7 and 2.6 times the measured."}, "notes": ["BoltzTraP2 interpolated the bands from 1089 irreducible k-points. The sums over the Fermi surface are at 300 K, without spin–orbit coupling. The plasma frequency is Drude's, unscreened. All electrons are taken to have one mean free path λ, which isn't calculated. Correlations that make electrons heavier are left out."], "values": {"plasma_frequency_eV": 6.24, "rms_fermi_velocity_1e5_m_per_s": 5.65, "resistivity_times_mean_free_path_1e-16_ohm_m2": 8.57, "lowest_plasma_frequency_eV": 5.35, "highest_plasma_frequency_eV": 6.75, "resistivity_times_mean_free_path_along_best_axis_1e-16_ohm_m2": 7.34, "resistivity_times_mean_free_path_along_worst_axis_1e-16_ohm_m2": 11.1}, "structure": {"cell": {"a": 4.216, "b": 12.645, "c": 2.99}, "sites": [["Ru", "2a", 0, 0, 0], ["Ru", "4i", 0, 0.3376, 0], ["Al", "4j", 0, 0.171, 0.5], ["Ge", "2c", 0.5, 0, 0.5]], "relaxed_in": "r²SCAN", "starting_structure": "a calculated one from the Alexandria database"}, "ground_state": {"method": "r²SCAN", "program": "dft", "energy_above_hull_meV_per_atom": 0, "magnetic_order": "none"}, "notes_on_the_results": {"notes": ["The plasma frequency is 6.75 eV along c, 6.53 along a and 5.35 along b, with a root mean square of 6.24. On their own k-mesh, these sums have 0.62 states per eV and atom at the Fermi level.", "The resistivity times λ is 7.34 × 10⁻¹⁶ Ω m² along c, 8.09 along a and 11.1 along b, with a harmonic mean of 8.57."]}, "run_times": {"this_property": ["r²SCAN single point with band energies, 3 runs (6 atoms, 560 k-points): from 10 s (bands at 161 k-points) to 20 s (bands at 320 k-points) on 4 vCPUs (AMD EPYC), summing to 42 s.", "r²SCAN single point with band energies, 2 runs (6 atoms, 560 k-points): 8 s (bands at 432 k-points) and 14 s (bands at 1,089 k-points) on 16 vCPUs (AMD EPYC).", "BoltzTraP2, band interpolation and Boltzmann transport, 3 runs (6 atoms, 5 bands): from 13 s (432 irreducible k-points) to 18 s (1,089 irreducible k-points) on 4 vCPUs (Intel Xeon), summing to 45 s.", "Together these used 12 vCPU-minutes."]}}